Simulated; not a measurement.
{"formula": "K3Tl3GeBr8", "space_group": "R-3m", "property": "spin–orbit splittings at the band edges", "method": {"name": "r²SCAN with spin–orbit coupling", "program": "dft", "known_error": "In our tests on 11 semiconductors with no atom heavier than tellurium, r²SCAN's split-off energies were typically 5% under the measured ones (in Carrier and Wei, arXiv:cond-mat/0403409), while its gaps are usually too narrow, and its spin splittings have had only one test against measurement (Sakano et al., arXiv:1205.3005)."}, "notes": ["The bands, and so the gap, were made self-consistent with spin–orbit coupling, with no atom moved.", "The crystal has an inversion, which with time reversal keeps every level twofold, so no band's spins are split.", "Coordinates of k are in the reciprocal axes of the conventional cell.", "The remaining notes are on the crystal's structure and ground state.", "Without spin–orbit coupling, the gap in r²SCAN+rVV10 of a halide of Tl or Pb is typically about 10% too narrow.", "With spin–orbit coupling a gap in r²SCAN+rVV10 is usually too narrow, so it needn't be nearer the real one than the gap without."], "structure": {"cell": {"a": 9.192, "c": 22.713}, "sites": [["K", "9d", 0.5, 0, 0.5], ["Tl", "9e", 0.5, 0, 0], ["Ge", "3b", 0, 0, 0.5], ["Br", "6c", 0, 0, 0.2474], ["Br", "18h", 0.1471, 0.8529, 0.5713]], "relaxed_in": "r²SCAN+rVV10", "starting_structure": "a calculated one from the Alexandria database"}, "values": {"r²SCAN_gap_without_the_coupling_eV": 3.33, "r²SCAN_gap_with_the_coupling_eV": 3.2, "valence_top_at": "near k = (0.29, 0.42, 0.5)", "conduction_bottom_at": "zone-boundary point k = (0.5, 0, 0.5)", "valence_spin_splitting_meV": 0, "valence_spin_splitting_coefficient_α_eV_Å": 0, "conduction_spin_splitting_meV": 0, "conduction_spin_splitting_coefficient_α_eV_Å": 0}, "ground_state": {"method": "r²SCAN+rVV10", "program": "dft", "energy_above_hull_meV_per_atom": 45, "magnetic_order": "none"}, "notes_on_the_results": {"notes": ["Without the coupling, neither edge is a threefold level that lies clear of the other bands, so no split-off energy is given."]}, "run_times": {"this_property": ["r²SCAN single point, 2 runs (15 atoms): 8 s (16 k-points) and 16 s (4×4×4 k-mesh) on 4 vCPUs (Intel Xeon).", "r²SCAN single point with band energies, 2 runs (15 atoms, 16 k-points): 7 s (bands at 30 k-points) and 10 s (bands at 29 k-points) on 16 vCPUs (Intel Xeon).", "r²SCAN+SOC single point with band energies (15 atoms, 16 k-points, with a search for the band edges over many further k-points): 20 s on 16 vCPUs (Intel Xeon).", "Together these used 11 vCPU-minutes."]}}